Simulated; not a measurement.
{"material": "amorphous SiO₂/largely crystalline HfO₂ with an oxide layer of 75% La and 25% Zr", "family": "dipole layers between amorphous silica and largely crystalline hafnia", "design": {"dopant": "La", "codopant": "Zr", "share": 25}, "added_cations_1e14_per_cm2": {"La": 5.44, "Zr": 1.81}, "method": "Learned potentials made this structure. NEP89 quenched the two films, and PET-MAD relaxed them, and then, with every mass set to 25 u, melted the middle of the stack at 5000 K, held it at 3200 K for 4.5 ps, cooled it to 1400 K in 9 ps and then to 100 K, and relaxed it. r²SCAN at 500 eV (PAW, Γ point, dipole correction) then relaxed it for up to 12 steps, towards 0.12 eV/Å. Atoms tagged 0 stayed where the potentials put them, and those tagged 2 moved as one body. The undoped stacks' and crystalline oxides' values were calculated beforehand in the DFT code, with the same PAW files. A threshold shift is the vacuum step of a blank, which is the same stack with a layer of HfO₂, less this stack's.", "check_against_measurements": "This method missed its check: for six elements, differences between mean shifts were 0.32 V off, where 0.25 was allowed and predicting no change gives 0.44. That supports a large change's direction, and not its size. The other quantities are unchecked. No measured shift was compared for Zr.", "limits": "There is no silicon channel, gate metal or fixed charge, and the layer was put at the interface by hand. The potentials have no explicit long-range electrostatics. PET-MAD's energies favour large dipoles more than r²SCAN's do, so it probably exaggerates differences between layers. The slab's free faces can set its gap. The melt's height is fixed by an assumed volume for each oxide, which the added thickness mostly repeats.", "note": "This is one small glass. Its step scatters from glass to glass by 0.6 to 1.2 V, depending on the layer, so only the mean of many is a prediction. A state's shares are as the DFT code divides it among the atoms, and another division would give other shares.", "zero_of_the_shifts": "The blank only adds HfO₂ to HfO₂, which should shift nothing, yet its vacuum step lies 0.26 ± 0.05 V from that of the stack with no layer, for an unknown cause. So the zero of these shifts is unsure by about that much, and those from the blank were mostly more negative than the measured ones.", "threshold_shift_of_all_cells_V": {"mean": -0.582, "standard_error": 0.071, "cells": 128, "mean_from_the_stack_with_no_layer": -0.317}, "r2SCAN": {"vacuum_step_hafnia_less_silica_eV": -1.334, "slab_gap_eV": 4.106, "highest_filled_state_shares": {"O": 0.94, "Si": 0.0, "Hf": 0.03, "La": 0.02, "Zr": 0.0}, "lowest_empty_state_shares": {"O": 0.41, "Si": 0.0, "Hf": 0.51, "La": 0.06, "Zr": 0.03}, "threshold_shift_V": 0.384, "largest_force_left_eV_per_angstrom": 0.095, "dopants": {"La": {"effective_coordination_number": 5.39, "oxygen_bond_angstrom": 2.428, "share_of_its_oxygens_on_Si": 0.33, "share_of_its_oxygens_on_Hf": 0.59}, "Zr": {"effective_coordination_number": 5.75, "oxygen_bond_angstrom": 2.108, "share_of_its_oxygens_on_Si": 0.08, "share_of_its_oxygens_on_Hf": 0.92}}, "Si_O_Si_bridges": 45, "oxygens_on_one_Si": 6, "O_O_bonds": 0}, "structure_from_the_learned_potentials": {"cell_angstrom": [10.5, 10.5, 29.0], "elements": "O O O O Si O O Si O O O Si O O Si O O Si O O O O O O O O O O Si O Si O Si O O Si O Si O O O O Si O Si O O Si O O Si Si Si O O Si O O O O O Si Si O Si Si O Si Si Si O O O O O O O O O O Hf Hf Hf Hf Hf O Hf O O Hf Hf O O O O O O O O Hf O O O Hf Hf O Hf O O Hf Hf O Hf O O Hf O O O O O O Hf O O Hf Hf Hf O O Hf Hf Hf O Hf O O O O O O O O O La O O La O O O Zr O La La O O La Zr O O O La O O", "tags": "010000101011000010001100101101100111011101101010101010001111111000110110212121212221211122121222221122121221111222212111122112112111222211111221111111111111111111111", "positions_angstrom": [[1.927, 1.31, 7.518], [7.972, 9.148, 12.354], [3.949, 4.829, 5.747], [0.362, 1.265, 5.398], [1.901, 1.433, 5.886], [4.692, 8.739, 5.263], [5.432, 2.574, 9.803], [2.369, 4.428, 5.877], [0.11, 3.921, 11.7], [0.579, 6.617, 7.321], [3.872, 6.443, 11.472], [4.931, 5.823, 12.532], [9.398, 4.539, 7.098], [5.057, 4.369, 7.948], [8.849, 8.543, 5.943], [2.846, 0.21, 5.371], [0.506, 9.519, 12.011], [0.757, 1.27, 8.635], [10.086, 7.746, 5.222], [2.122, 8.178, 5.742], [1.099, 1.613, 12.279], [8.72, 5.6, 11.452], [7.41, 8.107, 5.31], [7.438, 3.297, 8.324], [4.567, 8.895, 12.083], [5.612, 6.641, 6.557], [4.785, 8.021, 9.526], [2.387, 8.426, 10.496], [5.364, 5.053, 6.517], [0.56, 6.537, 11.822], [3.877, 2.956, 12.418], [6.166, 9.104, 7.381], [8.04, 3.655, 6.846], [2.671, 3.449, 11.438], [0.017, 5.205, 9.429], [8.77, 8.338, 9.124], [9.86, 1.13, 7.83], [10.45, 0.497, 12.558], [4.367, 1.517, 11.798], [0.876, 2.492, 9.671], [2.357, 2.89, 5.324], [8.161, 9.741, 9.681], [7.331, 6.097, 10.799], [6.804, 4.389, 6.036], [1.196, 2.848, 11.216], [1.598, 4.3, 7.333], [5.01, 0.078, 9.394], [5.981, 8.136, 6.074], [6.689, 0.702, 11.304], [1.528, 5.65, 5.122], [5.344, 1.152, 10.548], [9.491, 1.085, 6.243], [6.091, 3.798, 9.05], [8.904, 10.156, 5.791], [3.611, 9.394, 7.569], [0.962, 7.053, 5.804], [4.956, 4.198, 12.434], [10.248, 8.206, 9.799], [7.755, 7.209, 9.704], [0.998, 10.456, 9.561], [6.485, 4.957, 10.076], [8.011, 10.3, 11.209], [3.9, 7.994, 10.932], [8.875, 8.168, 7.517], [4.966, 9.235, 8.46], [0.256, 5.11, 7.836], [4.712, 6.34, 14.07], [10.312, 5.383, 11.047], [3.306, 9.262, 5.97], [0.946, 9.106, 10.444], [9.229, 0.828, 11.54], [8.444, 2.309, 6.023], [2.608, 6.523, 23.815], [2.601, 0.204, 20.042], [2.604, 1.274, 23.818], [7.814, 5.278, 18.367], [6.105, 8.963, 23.874], [9.617, 2.932, 16.148], [4.352, 1.313, 21.864], [3.146, 4.254, 16.357], [9.606, 5.152, 22.344], [4.356, 2.566, 23.448], [0.857, 7.815, 23.446], [6.105, 4.112, 18.56], [7.854, 7.816, 23.446], [0.447, 0.216, 18.09], [9.587, 9.312, 18.709], [7.6, 2.753, 17.91], [7.855, 1.316, 21.863], [0.856, 2.565, 23.447], [0.872, 1.549, 19.631], [2.606, 8.964, 23.878], [5.988, 7.906, 19.679], [0.857, 4.037, 22.058], [0.852, 1.315, 21.862], [2.606, 3.715, 23.876], [9.604, 6.52, 23.816], [7.853, 6.566, 21.861], [2.643, 2.669, 19.913], [6.21, 9.26, 18.25], [6.104, 6.522, 23.816], [9.606, 3.711, 23.869], [9.552, 0.185, 20.239], [2.608, 10.402, 22.349], [0.778, 6.557, 16.233], [6.105, 1.273, 23.818], [6.105, 5.152, 22.345], [4.365, 5.491, 18.275], [9.642, 5.459, 20.176], [7.967, 6.667, 19.823], [4.356, 1.368, 19.703], [7.855, 9.289, 22.058], [6.106, 10.402, 22.348], [9.606, 8.96, 23.869], [6.106, 3.714, 23.873], [7.812, 1.536, 19.688], [4.353, 6.563, 21.859], [4.652, 0.041, 18.001], [7.914, 0.017, 18.11], [6.124, 2.661, 20.017], [6.118, 5.392, 20.233], [4.355, 4.037, 22.058], [4.355, 7.814, 23.446], [2.775, 7.252, 16.432], [9.564, 2.662, 19.573], [7.856, 2.566, 23.446], [7.524, 6.559, 16.492], [2.65, 4.082, 18.467], [4.356, 9.287, 22.059], [9.372, 5.726, 16.544], [9.567, 3.944, 17.86], [4.29, 6.766, 19.836], [9.607, 10.402, 22.346], [0.859, 9.288, 22.059], [2.606, 5.152, 22.346], [7.855, 4.038, 22.057], [6.145, 0.105, 20.127], [6.13, 5.054, 16.415], [4.451, 2.818, 18.133], [8.052, 7.949, 18.047], [6.449, 0.341, 15.21], [9.606, 1.27, 23.819], [0.855, 6.563, 21.861], [2.734, 7.885, 19.462], [1.342, 2.989, 15.119], [2.668, 0.942, 16.102], [3.467, 2.692, 13.944], [4.612, 1.814, 15.893], [6.397, 6.501, 12.087], [9.595, 7.968, 20.177], [7.7, 7.423, 14.738], [0.875, 6.762, 19.705], [0.978, 5.405, 18.123], [8.546, 0.959, 15.865], [6.051, 8.822, 13.812], [5.697, 7.869, 16.789], [10.049, 0.536, 14.102], [2.429, 9.517, 17.48], [4.235, 5.937, 16.069], [1.017, 5.201, 14.86], [2.593, 5.385, 20.201], [1.027, 2.918, 17.963], [9.721, 7.626, 13.329], [0.154, 8.131, 15.262], [0.507, 8.01, 18.037]]}, "structure_after_r2SCAN": {"cell_angstrom": [10.5, 10.5, 29.0], "elements": "O O O O Si O O Si O O O Si O O Si O O Si O O O O O O O O O O Si O Si O Si O O Si O Si O O O O Si O Si O O Si O O Si Si Si O O Si O O O O O Si Si O Si Si O Si Si Si O O O O O O O O O O Hf Hf Hf Hf Hf O Hf O O Hf Hf O O O O O O O O Hf O O O Hf Hf O Hf O O Hf Hf O Hf O O Hf O O O O O O Hf O O Hf Hf Hf O O Hf Hf Hf O Hf O O O O O O O O O La O O La O O O Zr O La La O O La Zr O O O La O O", "tags": "010000101011000010001100101101100111011101101010101010001111111000110110212121212221211122121222221122121221111222212111122112112111222211111221111111111111111111111", "positions_angstrom": [[1.927, 1.31, 7.518], [7.948, 9.124, 12.282], [3.949, 4.829, 5.747], [0.362, 1.265, 5.398], [1.901, 1.433, 5.886], [4.692, 8.739, 5.263], [5.423, 2.564, 9.765], [2.369, 4.428, 5.877], [0.044, 3.898, 11.672], [0.579, 6.617, 7.321], [3.834, 6.316, 11.264], [4.885, 5.7, 12.325], [9.398, 4.539, 7.098], [5.057, 4.369, 7.948], [8.849, 8.543, 5.943], [2.846, 0.21, 5.371], [0.571, 9.518, 11.95], [0.757, 1.27, 8.635], [10.086, 7.746, 5.222], [2.122, 8.178, 5.742], [1.084, 1.619, 12.239], [8.734, 5.665, 11.434], [7.41, 8.107, 5.31], [7.438, 3.297, 8.324], [4.475, 8.751, 12.05], [5.612, 6.641, 6.557], [4.794, 7.994, 9.482], [2.365, 8.354, 10.373], [5.364, 5.053, 6.517], [0.622, 6.501, 11.762], [3.853, 2.898, 12.28], [6.166, 9.104, 7.381], [8.04, 3.655, 6.846], [2.632, 3.458, 11.358], [0.003, 5.196, 9.417], [8.735, 8.361, 9.11], [9.86, 1.13, 7.83], [10.457, 0.464, 12.476], [4.27, 1.444, 11.666], [0.832, 2.502, 9.646], [2.357, 2.89, 5.324], [8.101, 9.76, 9.635], [7.341, 6.1, 10.749], [6.804, 4.389, 6.036], [1.156, 2.864, 11.179], [1.598, 4.3, 7.333], [5.038, 0.067, 9.364], [5.981, 8.136, 6.074], [6.686, 0.746, 11.289], [1.528, 5.65, 5.122], [5.344, 1.145, 10.501], [9.491, 1.085, 6.243], [6.092, 3.788, 9.034], [8.904, 10.156, 5.791], [3.611, 9.394, 7.569], [0.962, 7.053, 5.804], [4.982, 4.085, 12.216], [10.201, 8.226, 9.807], [7.729, 7.214, 9.658], [1.021, 10.451, 9.532], [6.533, 4.935, 10.042], [7.978, 10.3, 11.174], [3.859, 7.903, 10.844], [8.875, 8.168, 7.517], [4.966, 9.235, 8.46], [0.256, 5.11, 7.836], [4.614, 6.144, 13.862], [10.312, 5.371, 11.025], [3.306, 9.262, 5.97], [0.958, 9.088, 10.38], [9.236, 0.796, 11.47], [8.444, 2.309, 6.023], [2.549, 6.071, 23.466], [2.496, -0.234, 19.695], [2.545, 0.822, 23.468], [7.756, 4.75, 18.029], [6.047, 8.511, 23.524], [9.54, 2.777, 16.011], [4.294, 0.861, 21.514], [3.079, 3.807, 16.148], [9.548, 4.7, 21.994], [4.297, 2.115, 23.098], [0.798, 7.363, 23.096], [6.025, 3.639, 18.252], [7.796, 7.364, 23.096], [0.346, -0.175, 17.739], [9.523, 8.874, 18.397], [7.143, 2.077, 17.479], [7.796, 0.864, 21.513], [0.797, 2.113, 23.097], [0.776, 1.111, 19.299], [2.548, 8.512, 23.528], [5.908, 7.483, 19.27], [0.799, 3.585, 21.708], [0.793, 0.863, 21.512], [2.548, 3.263, 23.526], [9.546, 6.068, 23.466], [7.794, 6.114, 21.511], [2.572, 2.222, 19.664], [6.138, 8.862, 17.858], [6.045, 6.07, 23.466], [9.547, 3.259, 23.519], [9.507, -0.237, 19.904], [2.55, 9.95, 21.999], [0.806, 6.223, 15.956], [6.047, 0.822, 23.468], [6.047, 4.7, 21.995], [4.351, 5.06, 17.97], [9.612, 4.992, 19.758], [7.897, 6.202, 19.463], [4.244, 0.899, 19.381], [7.797, 8.837, 21.708], [6.047, 9.95, 21.998], [9.548, 8.508, 23.519], [6.048, 3.262, 23.523], [7.671, 1.096, 19.328], [4.295, 6.112, 21.509], [4.531, -0.415, 17.668], [7.865, -0.457, 17.784], [6.059, 2.271, 19.773], [6.085, 4.984, 19.902], [4.297, 3.585, 21.709], [4.297, 7.362, 23.096], [2.802, 6.826, 16.267], [9.382, 2.233, 19.122], [7.798, 2.115, 23.097], [7.485, 6.152, 16.165], [2.635, 3.641, 18.226], [4.297, 8.835, 21.709], [9.398, 5.507, 16.348], [9.715, 3.792, 17.71], [4.244, 6.358, 19.502], [9.549, 9.95, 21.996], [0.801, 8.836, 21.71], [2.548, 4.7, 21.996], [7.797, 3.586, 21.707], [6.063, -0.329, 19.774], [6.072, 4.648, 16.052], [4.342, 2.38, 17.892], [7.995, 7.484, 17.754], [6.348, -0.002, 15.046], [9.548, 0.818, 23.469], [0.796, 6.111, 21.512], [2.674, 7.467, 19.198], [1.253, 2.601, 14.901], [2.602, 0.604, 15.727], [3.486, 2.639, 13.806], [4.584, 1.487, 15.64], [6.338, 6.462, 11.99], [9.531, 7.52, 19.868], [7.802, 7.095, 14.491], [0.874, 6.413, 19.403], [0.988, 5.026, 17.819], [8.404, 0.847, 15.746], [6.009, 8.517, 13.747], [5.728, 7.507, 16.362], [10.079, 0.473, 14.022], [2.294, 9.159, 16.99], [4.162, 5.467, 15.774], [1.055, 4.874, 14.62], [2.555, 4.962, 19.884], [0.996, 2.534, 17.74], [9.78, 7.645, 13.195], [0.423, 7.939, 15.079], [0.476, 7.62, 17.76]]}, "run_times": ["melt and quench of 2 cells with the learned potential PET-MAD, 64 runs (165 atoms): 2,070 to 5,464 s each on 4 vCPUs (AMD EPYC, Intel Xeon).", "r²SCAN relaxation, 128 runs (165 atoms): 116 to 907 s each on 16 vCPUs (AMD EPYC, Intel Xeon).", "HSE06 single point, 4 runs (165 atoms): 551 to 879 s each on 16 vCPUs (AMD EPYC, Intel Xeon)."]}